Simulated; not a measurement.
{"property": "adsorption energy", "adsorbate": "RuO4", "adsorbate_name": "ruthenium tetroxide", "adsorbate_formula": "O4Ru", "surface": "bare α-Al₂O₃(0001)", "series": ["Adsorption of compounds of Ru on bare α-Al₂O₃(0001), changing the ligands", "Adsorption of RuO4 on bare oxides, changing the oxide", "Adsorption of RuO4 on α-Al₂O₃(0001), changing how the surface is ended"], "definition": "The energy of the slab with one adsorbate, less those of the relaxed clean slab and the free adsorbate, so that a negative one means binding. It has no zero-point, thermal or spin–orbit term.", "method": "Plane-wave PAW DFT, with a dipole correction and Gaussian smearing of 0.01 eV, extrapolated to none. r²SCAN+rVV10 relaxed the slabs at a cutoff of 570 eV with the Γ point. rev-vdW-DF2, RPBE-D3 and HSE06-D3 are self-consistent single points on those structures, at 510 eV. D3 is the dftd3 library's, with zero damping for RPBE and Becke–Johnson damping for HSE06. The free adsorbate is in a box, at Γ. The DFT code's cutoffs are the middle of a smooth edge, and its single points have its search for lower electronic states. Its runs with the adsorbate are spin-polarised, with a free moment. This state may have a partly filled band, so it and the clean slab also had single points with a Γ-centred 3×3 mesh. Those move its energy in r²SCAN+rVV10 only by 0.00 eV, and the first mesh's values are kept.", "slab": "The slab was cut from the bulk crystal, with 4 Al–O₃–Al layers, of which the lowest is held. Its back is bare and relaxed. Its cell has 56 Al and 84 O, and one adsorbate on one side, which is 0.73 per nm².", "search": "The learned potential PET-MAD with D3 and another learned potential proposed poses from 208 starts and 48 further moves. DFT took a few steps in 10 trials, and went on to relax 4. The search was for the whole molecule, and didn't look for its reactions, whose products may lie much lower. Starts were put in contact, so a barrier may lie between the gas and a structure here.", "known_errors": "Against 25 measured energies of small molecules on bare MgO, TiO₂ and ZnO, r²SCAN+rVV10 passed our check. It missed them by 0.12 eV on average (20% of their mean), always binding too strongly, and changes between like cases by 0.08 eV (23%). The other methods' errors in the energies were 9% in rev-vdW-DF2, 17% in RPBE-D3, 24% in HSE06-D3 and 19% in ωB97M-V. None of those adsorbates had Ru, so this case counts as unchecked. In 76 adsorptions of molecules on silicon and, less often, its oxide and nitride, mostly weak ones, the mean differences from our values corrected to CCSD(T) were 8% (0.05 eV) for r²SCAN+rVV10, 10% for rev-vdW-DF2, 12% for ωB97M-V, 15% for RPBE-D3 and 17% for HSE06-D3. In 70 random cases, two searches that were at least as thorough as this one differed by over 0.05 eV in five (by up to 1.2 eV, or about 50%), and in a sixth only one of them found a minimum with the molecule whole. So a lower structure is missed in a few per cent or more. In 25 cases, 1.3 to 2 times the area moved the energy by 0.02 eV on average (1%), and 0.19 at most. In 27 cases on nine crystalline faces, a slab half as thick again moved it by 0.01 eV on average (1%) and 0.08 at most, but on rutile TiO₂(110) the thickness moved it by up to 0.3 eV (12%).", "doubts": ["Some of these results are doubtful; see the notes after them."], "adsorption_energy_eV": {"r²SCAN+rVV10": -1.56, "rev-vdW-DF2": -1.4, "RPBE-D3": -1.41, "HSE06-D3": -0.92}, "agreement": "The 4 functionals agree on the sign. They span 0.64 eV, or 41% of r²SCAN+rVV10's value.", "log10_of_the_desorption_rate_per_s": {"about": "Only an estimate, which takes the binding energy for the barrier. Its prefactor of 1e16 per second is assumed, and could be off by two or three powers of ten. Each 0.1 eV of error in the energy is about another, and r²SCAN+rVV10 mostly binds too strongly, so the true rate is probably higher, and may lie outside the range. A reaction may come first.", "150 °C": {"r²SCAN+rVV10": -3, "range_over_the_functionals": [-3, 5]}, "300 °C": {"r²SCAN+rVV10": 2, "range_over_the_functionals": [2, 8]}}, "in_r²SCAN+rVV10": {"geometry": {"about": "A bond here is a distance within 0.4 Å of the sum of two covalent radii, or 0.3 Å with H.", "binding": "3 of its O are each bonded to 1 Al of the surface.", "bonds_to_the_surface": {"adsorbate O (which had bonds to 1 Ru) to surface Al (which had bonds to 3 O)": {"ang": [1.95, 1.95, 1.95], "bond_index_ICOBI": [0.42, 0.42, 0.42]}}, "height_of_its_lowest_O_over_the_outermost_Al_and_O_ang": 2.11, "its_most_changed_bonds_free_and_adsorbed_ang": {"Ru–O": [[1.682, 1.759], [1.682, 1.759], [1.682, 1.759], [1.682, 1.681]]}, "largest_move_in_the_slab_but_for_H_ang": {"Al": 0.36}, "shortest_distance_to_its_periodic_images_ang": 9.79}, "parts_of_the_energy_eV": {"straining_the_slab": 1.89, "straining_the_adsorbate": 0.47, "joining_the_two_in_those_shapes": -3.92}, "rVV10's_term_within_the_whole_eV": -0.32, "bader_charges_e": {"net_on_the_adsorbate's_atoms": -1.02, "at_its_closest_bonds_before_and_after": {"adsorbate O (which had bonds to 1 Ru)": [-0.61, -0.92], "surface Al (which had bonds to 3 O)": [2.55, 2.58]}}, "dipole_of_the_free_adsorbate_debye": 0.0, "shift_of_the_vacuum_level_on_adsorption_eV": 0.09, "moments_muB": {"free_adsorbate": 0.0, "clean_slab": 0.0, "slab_with_the_adsorbate": 0.0, "of_which_on_the_adsorbate_by_hirshfeld": 1.01, "largest_on_an_atom_of_the_slab": {"O": -0.16}}, "vibrations": {"about": "Harmonic and unscaled. The slab is fixed but for atoms bonded to the adsorbate (unless 6.5 or more times as heavy as their partner), so some modes are partly the slab's. The zero-point change is with all of it fixed. The adsorbed list has only modes with over 12% of their kinetic energy on the adsorbate. Modes against the surface are rough, and those under 100 cm⁻¹ aren't listed.", "free_per_cm": [987, 986, 986, 966, 363, 363, 363, 336, 336], "adsorbed_per_cm": [950, 818, 817, 760, 398, 397, 381, 320, 320, 276, 226, 226, 154, 143, 143, 112], "change_of_zero_point_energy_on_adsorption_eV": -0.01}, "other_relaxed_structures": [{"binding": "2 of its O are each bonded to 1 Al of the surface.", "closest_bonds": ["adsorbate O (which had bonds to 1 Ru) to surface Al (which had bonds to 3 O), 1.87 Å", "adsorbate O (which had bonds to 1 Ru) to surface Al (which had bonds to 3 O), 1.93 Å"], "energy_from_the_same_zero_eV": -1.52}], "structure": {"about": "In Å, from the slab's nearest atom, with z along the outward normal.", "cell_ang": [[12.576, 0.0, 0.0], [-6.288, 10.891, 0.0], [0.0, 0.0, 24.0]], "adsorbate": ["Ru 0.85 2.52 2.18", "O 2.48 2.94 1.68", "O 0.85 2.52 3.86", "O -0.33 3.72 1.68", "O 0.40 0.89 1.68"], "nearest_atoms_of_the_slab": ["Al 0.00 0.00 0.00", "Al 3.45 3.04 0.00", "Al -0.91 4.51 0.00", "O 0.60 3.99 -0.67", "O 2.25 2.00 -0.67", "O -0.30 1.57 -0.67", "O 1.50 -0.65 -0.51", "O -2.22 3.53 -0.51", "O 3.26 4.67 -0.51", "O -1.28 -1.07 -0.44", "O 5.03 2.47 -0.44", "O -1.20 6.16 -0.44", "Al -1.86 2.03 -1.40", "Al 2.63 0.41 -1.40", "Al 1.79 5.11 -1.40", "Al 0.85 2.52 -1.83"]}}, "orbital_levels_from_the_vacuum_eV": {"about": "A thin slab's edges differ from a thick crystal's, and may be those of either face. An empty level within 1.2 eV of the vacuum is left out.", "r²SCAN+rVV10": {"clean_slab_over_the_whole_zone": {"highest_filled": -6.63, "lowest_empty": -1.29}, "free_adsorbate": {"highest_filled": -9.23, "lowest_empty": -5.73}, "with_the_adsorbate_on_the_mesh": {"highest_filled": -6.64, "lowest_empty": -6.45, "shares_of_those_on_the_adsorbate": [0.26, 0.46]}}, "HSE06": {"clean_slab_over_the_whole_zone": {"highest_filled": -7.37}, "free_adsorbate": {"highest_filled": -10.05, "lowest_empty": -5.56}, "with_the_adsorbate_on_the_mesh": {"highest_filled": -7.08, "lowest_empty": -6.74, "shares_of_those_on_the_adsorbate": [0.1, 0.05]}}}, "notes_on_the_results": {"doubts": ["With the adsorbate the slab has little or no gap in r²SCAN+rVV10, so the energy may depend more than usual on the cell, the mesh and the functional."]}, "runs_below": "They are those on the slab with its adsorbate, and any that ran out of memory. The references' had like inputs, and are left out with their warnings. The first steps were stopped after six on purpose, which the DFT code can call a failure.", "run_times": ["relaxations with a learned potential, and not DFT (145 atoms): 11 s on one shared H100.", "search for poses with the learned potential PET-MAD-S 1.6.0 and D3 (145 atoms): 1,518 s on 16 vCPUs (AMD EPYC).", "r²SCAN+rVV10 first steps from several poses in the DFT code, 3 runs (145 atoms): 199 to 354 s each on 8 vCPUs (AMD EPYC).", "r²SCAN+rVV10 relaxation, 5 runs (145 atoms): 56 to 288 s each on 8 vCPUs (AMD EPYC).", "r²SCAN+rVV10 forces at displaced structures, for vibrations, in the DFT code, 2 runs (145 atoms): 1,432 to 4,200 s each on 8 vCPUs (AMD EPYC).", "r²SCAN+rVV10 single point, 5 runs (145 atoms): 201 to 430 s each on 8 vCPUs (AMD EPYC).", "rev-vdW-DF2 and RPBE single points (145 atoms): 241 s on 8 vCPUs (AMD EPYC).", "HSE06 single point (145 atoms): 68 s on one H200.", "r²SCAN+rVV10 single point (145 atoms): 838 s on 16 vCPUs (Intel Xeon)."]}